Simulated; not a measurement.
{"property": "migration barrier of a dopant or an impurity", "host": "ZrSiO4", "host_structure": "zircon-type", "guest": "Pt", "defect": "interstitial Pt", "charge": 2, "unpaired_electrons": 0, "choice_of_charge": "A rough first look in r²SCAN tried the charges +2, +1 and 0. This one was taken as the lowest of those over part of the gap. It needn't be the stable one at a given Fermi level.", "definition": "The highest point of the lowest path that was found on which the guest can travel without end in at least one direction, counted from the defect's lowest form (a form is a relaxed local minimum), at a fixed charge and spin. As for diffusion in equilibrium, the path needn't pass through that form, though a guest that starts there has to get out of it first. The guest may take a host atom's site while that atom stays beside it (within 3.3 Å for the lowest form, unless the path has a lower one, and about 4.7 Å on the way, or 0.3 Å more in the larger cell). It leaves out the energy to form the defect, and any trapping at others.", "method": "Plane-wave PAW DFT in our DFT code, on the host's r²SCAN lattice, with the supercell fixed and all atoms free. Forms were relaxed from many starts and joined by climbing-image elastic bands, in r²SCAN at 420 eV, in 96 sites with one mean-value k-point. The search then went on from its low forms and hops in 324 sites with the Γ point. In all it took 159 relaxations and 140 bands in r²SCAN. r²SCAN's barrier is from single points on the deciding structures, at 520 eV with one mean-value k-point. HSE06's adds to each of those the change from r²SCAN to HSE06 in the 96-site cell, where both relaxed the forms and the bands. HSE06 had no search of its own. The barrier has no spin polarisation. Single points at 420 eV, with the searches' k-points, then tested the lowest form and the highest saddle against r²SCAN's triplet and, if that lay under 2.5 eV above, against a start with opposite spins. Warnings about magnetism can come from those. A charged cell has a uniform background, and no correction, which would nearly cancel in a barrier. There is no zero-point, thermal, spin–orbit or added dispersion term.", "known_errors": "Against measured barriers of interstitials, r²SCAN missed 13 in covalent semiconductors, mostly silicon, by 0.11 eV on average (at worst 0.75 too low); 5 of H, Li and He in TiO₂, SnO₂ and In₂O₃ by 0.42 eV on average (at worst 1.15 too low); and 10 loosely measured ones, most in nitrides, by 0.43 eV on average (at worst 1.15 too low). HSE06 did about as well. None was of a halogen or in HfO₂, ZrO₂ or Al₂O₃, and a measured barrier can include trapping or be along a harder direction. The search can miss a lower form or path. A second one, with other random starts and twice the effort, moved 3 of 97 barriers by over 0.1 eV. VASP, on the same structures, came within 0.02 eV of 18 r²SCAN barriers of closed-shell defects in hosts with a gap, on average, and 0.11 at worst.", "migration_barrier_eV": {"r2SCAN": 1.11, "HSE06": 1.13}, "r2SCAN_barrier_is_for_travel": "along [0 0 1]", "directions": {"about": "These are r²SCAN's as relaxed, and those by extent count from form A. Directions and planes are in the conventional cell, and stand for their equivalents, which together may span more dimensions than one path does. All but the lowest had a lighter search, and so are upper bounds.", "r2SCAN_barriers_by_extent_of_travel_eV": {"along [0 0 1]": 1.11, "in all three dimensions": 2.62}}, "path": {"about": "Structures and energies here are r²SCAN's as relaxed, before the final single points, and energies count from form A. A letter stands for all of a form's copies by symmetry, and a hop may be taken either way. Up to five of the lowest forms are listed, with those on the path. Other atoms than those named may lie well off their sites.", "forms": {"A": {"r2SCAN_energy_eV": 0.0, "is": "Pt between the sites. Nearest to the guest are 4 O at 1.98 to 2.10 Å."}, "B": {"r2SCAN_energy_eV": 0.49, "is": "Pt between the sites, with a displaced Zr atom 2.7 Å from it. Nearest to the guest are 4 O at 1.95 to 2.04 Å."}, "C": {"r2SCAN_energy_eV": 0.58, "is": "Pt between the sites. Nearest to the guest are 4 O at 2.00 to 2.10 Å and 2 O at 2.40 to 2.41 Å."}, "D": {"r2SCAN_energy_eV": 1.05, "is": "Pt between the sites. Nearest to the guest are 4 O at 1.96 to 2.12 Å."}, "E": {"r2SCAN_energy_eV": 1.22, "is": "Pt between the sites. Nearest to the guest are 3 O at 1.97 to 1.99 Å and 1 O at 2.20 Å."}}, "hops": [{"hop": 1, "between": ["A", "A"], "largest_moves": "Pt by 1.3 Å", "r2SCAN_energies_along_it_eV": [0.0, 0.41, 1.11, 0.41, 0.0], "is_the_highest": true}, {"hop": 2, "between": ["A", "A"], "largest_moves": "O by 0.5 Å, O by 0.5 Å, O by 0.5 Å and O by 0.5 Å", "r2SCAN_energies_along_it_eV": [0.0, 0.2, 0.49, 0.2, 0.0]}], "a_sequence_of_hops_that_repeats": [1, 2], "at_the_highest_saddle": "Nearest to the guest are 4 O at 2.02 to 2.09 Å and 1 Si at 2.50 Å."}, "r2SCAN_as_relaxed_by_sites_in_the_supercell_eV": {"96": 1.13, "324": 1.11, "96, for the larger cell's form and saddle": 1.13}, "structures": {"about": "The cells are the host's r²SCAN ones. The atoms are those within 4.5 Å of the guest, in Å from it, as r²SCAN relaxed them. The saddle needn't lie beside the lowest form.", "space_group": "I4_1/amd (141)", "conventional_cell_ang": [[6.624, 0.0, 0.0], [0.0, 6.624, 0.0], [0.0, 0.0, 5.988]], "supercell_ang": [[-9.935, 9.935, 8.982], [9.935, -9.935, 8.982], [9.935, 9.935, -8.982]], "lowest_form": ["Pt 0.00 0.00 0.00", "O 1.96 -0.25 0.16", "O -1.98 -0.19 -0.32", "O -0.46 -1.38 1.43", "O 0.37 1.66 -1.23", "Si 1.69 -1.57 -0.93", "O -0.51 2.18 1.10", "Si -1.92 -1.57 0.63", "O 0.46 -1.65 -2.03", "Zr 1.72 2.03 0.73", "Zr -1.85 2.04 -0.86", "O 1.61 0.67 2.53", "Zr 1.73 -1.49 2.17", "O 1.67 -2.68 0.24", "O -1.81 -2.67 -0.51", "O -1.71 0.65 -2.72", "Zr -1.73 -1.49 -2.45", "Si -1.72 1.96 2.15", "Si 1.63 1.81 -2.34", "O -1.68 0.66 3.14", "O 2.81 1.94 -1.25", "O -2.95 1.95 1.07", "O -2.96 -1.55 1.81", "O 1.65 0.60 -3.40", "O 2.89 -1.53 -1.99", "O 0.38 -1.42 3.99", "O 1.60 4.01 0.22", "Zr -1.76 -1.40 3.71", "O 3.74 1.91 1.09", "O 3.74 -1.46 1.74", "O 1.67 3.12 2.60", "Si 1.61 1.87 3.65", "O -1.74 4.04 -0.46", "O -3.84 1.91 -1.29", "O -1.70 3.09 -2.76", "Zr 1.64 -1.49 -3.91"], "highest_saddle": ["Pt 0.00 0.00 0.00", "O 1.83 0.31 0.81", "O 0.31 1.83 -0.81", "O -2.04 0.26 0.39", "O 0.26 -2.04 -0.39", "Si 1.77 1.77 0.00", "O -1.87 -0.63 -1.91", "O -0.63 -1.87 1.91", "Zr -1.99 -1.99 0.00", "Si -1.88 1.52 1.51", "Si 1.52 -1.88 -1.51", "Zr -1.97 1.55 -1.55", "Zr 1.55 -1.97 1.55", "O 1.47 -0.59 -2.49", "O -0.59 1.47 2.49", "O -1.92 2.70 0.41", "O 2.70 -1.92 -0.41", "O 1.70 2.78 1.21", "O 2.78 1.70 -1.21", "O -0.61 1.47 -3.34", "O 1.47 -0.61 3.34", "Zr 1.54 1.51 -3.07", "Zr 1.51 1.54 3.07", "Si -1.85 -1.84 -2.99", "Si -1.84 -1.85 2.99", "O -1.88 -3.07 -1.92", "O -3.07 -1.88 1.92", "O -3.06 1.48 2.59", "O 1.48 -3.06 -2.59", "O -3.98 1.50 -1.10", "O 1.50 -3.98 1.10", "O -3.99 -1.87 -0.42", "O -1.87 -3.99 0.42", "O -1.85 3.59 -1.93", "O 3.59 -1.85 1.93", "O -0.61 -1.84 -4.04", "O -1.84 -0.61 4.04"]}, "warnings_in_any_run_including_those_set_aside": {"cutoff_below_recommended": "The cutoff of 420 eV is below the recommended 500 eV.", "changed_orbitals": "An atom's p, d or f electrons moved to other orbitals or atoms between two SCF runs.", "changed_spin": "The magnetic moment of an atom or the cell changed by 0.2 Bohr magnetons between two SCF runs.", "neb_electronic_states": "The barrier may be based on energies from two different electronic states.", "neb_end_point": "The first end point is at least 0.717 eV higher than another geometry on the same side of the energy maximum, so the barrier from this end point is underestimated.", "lost_moment": "An atom or the cell lost its initial magnetic moment."}, "run_times": ["a first look at one charge, with several r²SCAN relaxations side by side, in our DFT code (97 atoms): 335 s on 16 vCPUs (AMD EPYC).", "a stretch of the search, which is many r²SCAN relaxations and elastic bands, in our DFT code, 3 runs (97 to 325 atoms): 3,233 to 6,242 s each on 16 vCPUs (AMD EPYC).", "r²SCAN single point, in our DFT code, 2 runs (97 atoms): 19 to 24 s each on 16 vCPUs (AMD EPYC).", "r²SCAN single point, at the higher cutoff and on the finer mesh, in our DFT code, 3 runs (325 atoms): 107 to 123 s each on 16 vCPUs (AMD EPYC).", "relaxations in r²SCAN and then in HSE06, in our DFT code (97 atoms): 95 s on 16 vCPUs (AMD EPYC).", "elastic bands in r²SCAN and then in HSE06, with their ends' relaxations, in our DFT code, 2 runs (97 atoms): 254 to 355 s each on 16 vCPUs (AMD EPYC).", "HSE06 single point, in our DFT code (97 atoms): 54 s on 16 vCPUs (AMD EPYC).", "r²SCAN single points that test a closed shell against spin-polarised states, in our DFT code (325 atoms): 1,084 s on 16 vCPUs (Intel Xeon).", "r²SCAN and HSE06 single points that test a closed shell against spin-polarised states, in our DFT code, 2 runs (97 atoms): 341 to 470 s each on 16 vCPUs (AMD EPYC)."]}